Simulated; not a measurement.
{"formula": "KBi2CuS4", "space_group": "Cmc2_1", "property": "surface energy and band edges", "of": {"face": "(1 0 0)", "termination": "KBi2CuS4, with KBi2CuS4 at 2.01 Å beneath it as cut"}, "method": {"name": "r²SCAN on a slab, with HSE06 for the band edges that are marked so", "program": "dft", "known_error": "In our tests on ten faces, ionisation energies were on average 0.4 eV off in HSE06 and 0.8 in r²SCAN, and up to 1.1 and 1.7 too low (MgO), and seven faces' affinities 0.3 and 0.4 eV off on average, and up to 0.9 and 1.2; the surface energy is untested."}, "notes": ["The cut breaks 8.1 Bi–S (2.75 to 2.92 Å), 6.1 K–S (3.23 to 3.33 Å) and 2.0 Cu–S (2.30 Å) bonds per nm², for the two new faces together.", "The slab is bare and stoichiometric. A learned potential (PET-OMat) chose its cut and starting positions, from which r²SCAN relaxed it, with its middle held. A reconstruction may have been missed.", "The remaining notes are on the crystal's structure and ground state.", "The ground state's two gaps alone don't show whether spin–orbit coupling has inverted the bands.", "r²SCAN puts Cu's and Ag's filled d levels too high, so such a compound's gap is typically 0.6 to 1.1 eV too narrow, and can close.", "With spin–orbit coupling a gap in r²SCAN is usually too narrow, unless the bands are inverted, so it needn't be nearer the real one than the gap without."], "caution": "Some of these results are doubtful; see the notes after them.", "values": {"surface_energy_J_per_m2": 0.44, "ionisation_energy_eV": 4.5, "electron_affinity_eV": 3.63, "ionisation_energy_hse06_eV": 5.07, "electron_affinity_hse06_eV": 3.57, "gap_at_face_eV": 0.88, "tensile_surface_stress_averaged_over_directions_N_per_m": 0.0, "outer_atoms_move_out_from_slab_middle_A": {"S": {"least": -0.06, "greatest": 0.14}, "K": 0.04, "Cu": -0.62, "Bi": -0.14}}, "structure": {"cell": {"a": 4.022, "b": 13.821, "c": 14.33}, "sites": [["K", "4a", 0, 0.1112, 0], ["Bi", "4a", 0, 0.3493, 0.2098], ["Bi", "4a", 0, 0.3817, 0.827], ["Cu", "4a", 0, 0.1486, 0.5262], ["S", "4a", 0, 0.0158, 0.78], ["S", "4a", 0, 0.2546, 0.373], ["S", "4a", 0, 0.2671, 0.6431], ["S", "4a", 0, 0.4289, 0.0065]], "relaxed_in": "r²SCAN", "starting_structure": "a measured one from the Crystallography Open Database", "slab": {"atoms": 144, "thickness_A": 18.1, "surface_cell": {"a": 13.82, "b": 14.33, "gamma": 90.0}}}, "ground_state": {"method": "r²SCAN", "program": "dft", "energy_above_hull_meV_per_atom": 1, "magnetic_order": "none"}, "notes_on_the_results": {"notes": ["The surface energy isn't converged with thickness: a thinner slab gives 0.37 J/m².", "The values leave out spin–orbit coupling, which takes the crystal's gap from 0.88 to 0.30 eV, and can move both band edges. If it inverts the bands, the real face may have states that cross the gap.", "Another cut of this face gives 0.37 J/m²."]}, "run_times": {"this_property": ["The learned potential PET-OMat, first guess at the structure, which DFT may not use (16 atoms): 11 s on 4 vCPUs (AMD EPYC).", "The learned potential PET-OMat, screening and relaxations of candidate slabs, 4 runs (at most 128 atoms): from 47 s (1 face) to 7.0 min (13 faces) on 16 vCPUs, summing to 10 min.", "r²SCAN relaxation in a fixed cell, 12 runs (cell with vacuum): from 76 s (64 atoms, 6 k-points, 9 steps) to 5.5 min (144 atoms, 4 k-points, 9 steps) on 16 vCPUs, summing to 36 min.", "r²SCAN single point, 6 runs: from 37 s (16 atoms, 96 k-points) to 7.6 min (64 atoms, 8 k-points, cell with vacuum) on 4 vCPUs, summing to 13 min.", "r²SCAN single point, 21 runs: from 24 s (48 atoms, 8 k-points, cell with vacuum) to 3.9 min (144 atoms, 6 k-points, cell with vacuum) on 16 vCPUs, summing to 33 min.", "r²SCAN single point with band energies, 6 runs (cell with vacuum): from 2.6 min (80 atoms, 8 k-points, bands at 14 k-points) to 12 min (144 atoms, 6 k-points, bands at 12 k-points) on 16 vCPUs, summing to 35 min.", "r²SCAN single point with band energies, 2 runs (16 atoms, bands at 1 k-point): 30 s (40 k-points) and 35 s (54 k-points) on 4 vCPUs (Intel Xeon).", "HSE06 single point (16 atoms, 40 k-points): 45 s on 32 vCPUs (Intel Xeon).", "HSE06 single point, 6 runs (cell with vacuum): from 4.1 min (48 atoms, 6 k-points) to 13 min (96 atoms, 4 k-points) on 16 vCPUs, summing to 46 min.", "Together these used 44 vCPU-hours.", "These runs were for 8 cuts of its faces together."]}}